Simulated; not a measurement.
{"formula": "Fe5Co2", "space_group": "I4/mmm", "property": "electric field gradients and quadrupole couplings", "method": {"name": "r²SCAN", "program": "dft", "known_error": "In our tests on 74 crystals, none a known magnet or with a U, 83 quadrupole couplings lay typically 10% from the measured ones, but small ones can be far off, and in four salts with nearly degenerate d orbitals Fe's Mössbauer splittings were mostly 1.6 to 3 times too large."}, "notes": ["The gradients are for atoms at rest. Vzz is the tensor's principal value of largest size. A coupling is the size of eQVzz/h, for the isotope's tabulated quadrupole moment Q (Stone, IAEA, INDC(NDS)-0833, 2021). A site's number counts its element's sites in the structure's order.", "The gradients are those of the magnetic state, whose order, uneven filling of the orbitals or slight distortion can give a site a gradient or an asymmetry that the structure's symmetry forbids. Where it makes a site's atoms differ, the largest is given. An NQR line leaves out the hyperfine field of that order, which would split it.", "The remaining notes are on the crystal's structure and ground state.", "r²SCAN can give a metal moments that are too large, or that the real one lacks, and can choose the wrong order."], "caution": "Some of these results are doubtful; see the notes after them.", "values": {"sites": {"Fe1": {"Vzz_1e21_V_per_m2": -0.08, "asymmetry": 0.0}, "Fe2": {"Vzz_1e21_V_per_m2": -0.42, "asymmetry": 0.0}, "Fe3": {"Vzz_1e21_V_per_m2": 0.69, "asymmetry": 0.0}, "Co": {"Vzz_1e21_V_per_m2": -0.41, "asymmetry": 0.0, "Vzz_axis": "along c", "isotope": "59Co", "quadrupole_coupling_size_MHz": 4.21, "highest_NQR_line_MHz": 0.902}}}, "structure": {"cell": {"a": 2.835, "c": 20.005}, "sites": [["Fe", "2a", 0, 0, 0], ["Fe", "4e", 0, 0, 0.1411], ["Fe", "4e", 0, 0, 0.2855], ["Co", "4e", 0, 0, 0.4296]], "relaxed_in": "r²SCAN", "starting_structure": "a calculated one from the Alexandria database"}, "ground_state": {"method": "r²SCAN", "program": "dft", "energy_above_hull_meV_per_atom": 0, "magnetic_order": "ferromagnetic"}, "notes_on_the_results": {"notes": ["At Co, a coarser mesh of k-points changes the gradient by 5%.", "By Löwdin's projections, Co's d orbitals hold 7.79 electrons, and dxy + dx²−y² − (dxz + dyz)/2 − dz² is −0.01, with z along the axis of Vzz. These counts move charge from anions to cations, so they compare only between sites with like neighbours, and to about 0.03 electron. A positive imbalance makes Vzz more positive, but uneven p orbitals, which aren't counted, often outweigh it.", "At Fe1, Fe2 and Fe3, a coarser mesh of k-points may change the gradient by up to a quarter, or by 0.04 × 10²¹ V/m² where it is small."]}, "run_times": {"this_property": ["r²SCAN single point with electric field gradients, 2 runs (7 atoms, spin-polarised): 32 s (2,304 k-points) and 63 s (5,400 k-points) on 16 vCPUs (AMD EPYC).", "r²SCAN single point (7 atoms, 1,152 k-points, spin-polarised): 44 s on 4 vCPUs (AMD EPYC).", "Together these used 28 vCPU-minutes."]}}